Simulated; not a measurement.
{"formula": "Ca4Pd4Sn3", "space_group": "C2/c", "property": "relaxed structure and formation energy", "method": {"name": "r²SCAN", "program": "dft", "known_error": "On alloys and other crystals with few anions or none in our tests, it missed measured formation enthalpies by 0.05 eV per atom and volumes by 1.5% on average. Its competing phases and elements may have used any of our builds. Put on one zero, their energies agreed within 0.13 meV per atom in nine of ten, but about one magnetic run in fifty ended in another state."}, "notes": ["A learned potential took the relaxation's first steps, and DFT finished it. No distortion of lower symmetry was looked for, except any that an order of spins or orbitals brings, so the crystal may be unstable against one.", "The values with spin–orbit coupling rest on a further run, with no atom moved. All the others leave it out.", "The hull is built from a list of measured and predicted phases of these elements, in the same method. Most of those were relaxed by a learned potential and then loosely by DFT, which in a few left the potential's cell as it was.", "In our tests the cohesive energies of 22 transition metals missed by 0.4 eV per atom on average, and a compound carries its elements' errors in proportion.", "The states at the Fermi level are averaged over about 0.1 eV.", "A label such as Ca1 counts that element's sites, in the structure's order.", "The formation energy is relative to fcc Ca, fcc Pd (ferromagnetic in r²SCAN, unlike the real metal; the moments lower that metal by about 10 meV per Pd atom) and grey Sn.", "Our list of phases has no other structure of this formula, so none was compared.", "r²SCAN puts grey tin, the reference for Sn, about 0.1 eV per atom too far below white tin, the metal (against the real difference in Mehl et al., arXiv:2010.07168). So a metal's formation energy can be about 0.1 eV too high for each Sn atom, as our fit to measured intermetallics also finds, with a wide scatter. That changes its energy above the hull only where elemental Sn is a competing phase."], "values": {"formation_energy_eV_per_atom": -0.834, "energy_above_hull_meV_per_atom": 0, "cohesive_energy_eV_per_atom": 3.97, "band_gap_eV": 0.0, "states_at_fermi_level_per_eV_per_atom": 0.37, "unenhanced_sommerfeld_coefficient_mJ_per_K2_per_mol_of_atoms": 0.87, "density_g_per_cm3": 6.13, "volume_Å3_per_atom": 23.2, "magnetic_order": "none", "formation_energy_with_spin_orbit_eV_per_atom": -0.831, "band_gap_with_spin_orbit_eV": 0.0, "states_at_fermi_level_with_spin_orbit_per_eV_per_atom": 0.37, "dimensions_of_bonding": 3, "is_polar": false, "nearest_neighbours_Å": {"Pd–Sn": 2.63, "Ca–Pd": 2.96}, "neighbours": {"Ca1": "5 Pd at 2.96 to 3.35 Å, 5 Sn at 3.15 to 3.48 Å and 3 Ca (1 at 3.58, 1 at 3.69 and 1 at 3.70 Å)", "Ca2": "7 Pd at 3.09 to 3.57 Å, 5 Sn at 3.22 to 3.69 Å and 2 Ca at 3.65 and 3.69 Å", "Pd1": "3 Sn (1 at 2.70, 1 at 2.73 and 1 at 2.75 Å), 6 Ca at 2.96 to 3.35 Å and 1 Pd at 3.03 Å", "Pd2": "3 Sn (1 at 2.63, 1 at 2.66 and 1 at 2.67 Å), 1 Pd at 3.08 Å and 6 Ca at 3.09 to 3.57 Å [2 more Pd at 3.54 Å]", "Sn1": "4 Pd (2 at 2.73 and 2 at 2.75 Å) and 8 Ca at 3.44 to 3.57 Å [distorted icosahedron]", "Sn2": "4 Pd at 2.63 to 2.70 Å and 5 Ca at 3.15 to 3.28 Å [1 more Ca at 3.69 Å]"}, "lowest_mixture_of_other_formulas": [{"formula": "CaPdSn", "space_group": "Pnma", "share_of_atoms": 0.409, "formation_energy_eV_per_atom": -0.843, "structure_is_from": "the Materials Project"}, {"formula": "Ca3Pd2Sn2", "space_group": "Pbcm", "share_of_atoms": 0.318, "formation_energy_eV_per_atom": -0.848, "structure_is_from": "Alexandria"}, {"formula": "Ca2Pd3Sn", "space_group": "R-3m", "share_of_atoms": 0.273, "formation_energy_eV_per_atom": -0.806, "structure_is_by_analogy": true}], "energy_above_that_mixture_meV_per_atom": 0}, "structure": {"cell": {"a": 22.021, "b": 5.923, "c": 8.332, "beta": 110.06}, "sites": [["Ca", "8f", 0.0646, 0.1539, 0.1658], ["Ca", "8f", 0.172, 0.3876, 0.9003], ["Pd", "8f", 0.0612, 0.372, 0.5156], ["Pd", "8f", 0.2224, 0.1488, 0.319], ["Sn", "4e", 0, 0.658, 0.25], ["Sn", "8f", 0.1676, 0.1179, 0.5576]], "relaxed_in": "r²SCAN", "before_relaxation": {"source": "a guess, made by putting other elements into another crystal's structure, and relaxing or resizing it with learned potentials", "space_group": "C2/c", "cell": {"a": 22.038, "b": 5.98, "c": 8.296, "beta": 109.92}, "sites": [["Ca", "8f", 0.0647, 0.1563, 0.165], ["Ca", "8f", 0.1725, 0.3906, 0.9028], ["Pd", "8f", 0.0613, 0.3693, 0.5154], ["Pd", "8f", 0.2222, 0.1533, 0.3153], ["Sn", "4e", 0, 0.6561, 0.25], ["Sn", "8f", 0.1677, 0.1168, 0.5569]]}}, "notes_on_the_results": {"notes": ["The relaxed crystal is itself among the listed phases, one built by analogy with a form of Ca₄Pd₄Si₃.", "No lower state came from starting with parallel spins."]}, "run_times": {"relaxation_and_ground_state": ["The learned potential PET-MAD, first guess at the structure, which DFT may not use (22 atoms): 35 s on 4 vCPUs (AMD EPYC).", "r²SCAN single point, 5 runs (22 atoms): from 10 s (80 k-points, light settings) to 24 s (200 k-points) on 16 vCPUs (AMD EPYC), summing to 88 s.", "r²SCAN relaxation (22 atoms, 80 k-points, 5 steps): 25 s on 16 vCPUs (AMD EPYC).", "r²SCAN single point with band energies (22 atoms, 96 k-points, bands at 156 k-points): 51 s on 16 vCPUs (AMD EPYC).", "r²SCAN single point with density of states (22 atoms, 48 k-points, 384-point k-mesh for the density of states): 33 s on 16 vCPUs (AMD EPYC).", "r²SCAN+SOC single point with density of states (22 atoms, 48 k-points, 384-point k-mesh for the density of states): 1.8 min on 16 vCPUs (AMD EPYC).", "Together these used 83 vCPU-minutes."]}}